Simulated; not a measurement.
{"formula": "RbNa2NpO5", "space_group": "Immm", "property": "orbital make-up of the electronic states", "method": {"name": "r²SCAN, with Löwdin's projections of the states", "program": "our DFT code", "known_error": "In our tests on 61 crystals, our DFT code and VASP agreed within 0.05 eV on a centre and 1 point on a share nine times in ten, but another choice of orbitals often changes a share by 10 to 60% of itself, and typically moves a centre by 0.1 eV, or by 0.3 for an early metal's d and 0.7 for a metal's p."}, "notes": ["Our DFT code projects the states on free atoms' orbitals, made orthogonal by Löwdin's method, and our own script averages over energy, so counts and shares are approximate.", "A shell's centre is the mean energy of the middle 80% of its filled states, over all its element's atoms, and its marks are the means around their 10% and 90% points. Its count includes its share of the bonds, so a formally empty shell has one too.", "What a shell has below the lowest energy that is counted, as in the 2s bands of N, O and F, is left out, so its count can be short.", "Energies are from the valence-band top, and states are counted down to −12 eV, or −17 for Rb 4p. A shell may have gaps between its marks, so its centre is a mean and needn't be a level. Weight in a distant band can pull a mark far out, and the centre too.", "In reality the 5f states of Np are much changed by spin–orbit coupling and by correlation, which are left out, so their figures are only a rough guide.", "The shares of the highest filled and the lowest empty state are means over any states that are degenerate with them. Those within 0.3 eV can differ, since a flatter band nearby can outweigh that state.", "The rest of the states lies in shells that aren't named, such as most elements' outer s, or in no orbital, as between the atoms. Most metals' empty p shells aren't projected on, so their neighbours' counts and shares take in part of that weight.", "The d shell of Np is wide enough to take in part of the neighbours' states, so its weight in the filled states can be too high.", "These states are calculated without spin–orbit coupling, which would split Rb 4p.", "The remaining notes are on the crystal's structure and ground state.", "Where empty 5f levels set the gap, that in r²SCAN can be far narrower than a hybrid functional's, and we haven't tested it against measurement.", "With spin–orbit coupling a gap in r²SCAN is usually too narrow, so it needn't be nearer the real one than the gap without."], "values": {"filled_shells": {"Rb 4p": {"electrons_per_atom": 5.9, "centre_eV": -9.49, "lower_mark_eV": -9.6, "upper_mark_eV": -9.4}, "Np 6d": {"electrons_per_atom": 1.8, "centre_eV": -3.33, "lower_mark_eV": -4.0, "upper_mark_eV": -2.5}, "Np 5f": {"electrons_per_atom": 3.6, "centre_eV": -2.08, "lower_mark_eV": -2.9, "upper_mark_eV": -0.5}, "O 2p": {"electrons_per_atom": 4.7, "centre_eV": -2.08, "lower_mark_eV": -3.6, "upper_mark_eV": -0.4}}, "shares_within_0.3_eV_of_the_valence_band_top_percent": {"O 2p": 79, "Np 5f": 12, "the rest": 9}, "shares_within_0.3_eV_of_the_conduction_band_bottom_percent": {"Np 5f": 100}, "shares_of_the_highest_filled_state_percent": {"O 2p": 80, "Np 5f": 11, "the rest": 9}, "shares_of_the_lowest_empty_state_percent": {"Np 5f": 100}}, "structure": {"cell": {"a": 4.369, "b": 6.09, "c": 10.736}, "sites": [["Rb", "2a", 0, 0, 0], ["Na", "4j", 0.5, 0, 0.275], ["Np", "2c", 0.5, 0.5, 0], ["O", "2d", 0.5, 0, 0.5], ["O", "8l", 0, 0.2206, 0.3705]], "relaxed_in": "r²SCAN", "starting_structure": "a calculated one from the Alexandria database"}, "ground_state": {"method": "r²SCAN", "program": "our DFT code", "energy_above_hull_meV_per_atom": 35, "magnetic_order": "none"}, "notes_on_the_results": {"notes": ["The highest energy at which Rb 4p holds most of the states is −9.32 eV, and the next band begins 5.35 eV above that."]}, "run_times": {"this_property": ["Our DFT code, r²SCAN single point with density of states (9 atoms, 6×6×6 k-mesh, 14×14×14 k-mesh for the density of states): 18 s on 16 vCPUs (Intel Xeon)."]}}